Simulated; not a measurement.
{"formula": "Sr2B5O9(OH)·H2O", "space_group": "P1", "property": "point defect", "of": {"defect": "H vacancy", "site": ["H", "1a", 0.9198, 1.0316, 0.233]}, "method": {"name": "r²SCAN supercell at one k-point, searched from several starting structures in PBEsol, corrected for its size, and set against HSE06's band edges", "program": "VASP 6.6.1, with our DFT code for the band edges and the permittivity, and pydefect 0.10.1 for the correction"}, "notes": ["The remaining notes are on the crystal's structure and ground state.", "The gap in r²SCAN is typically 20 to 30% too narrow, by our tests."], "caution": "Some of these results are doubtful; see the notes after them.", "values": {"stable_charges": null, "transition_levels": null, "formation_energy_with_fermi_level_at_valence_band_top_eV": null, "formation_energy_with_fermi_level_in_mid_gap_eV": null}, "structure": {"cell": {"a": 6.495, "b": 6.512, "c": 11.329, "alpha": 88.33, "beta": 86.12, "gamma": 61.37}, "sites": [["Sr", "1a", 0, 0, 0], ["Sr", "1a", 0.0033, 0.813, 0.4759], ["Sr", "1a", 0.4132, 0.9532, 0.6879], ["Sr", "1a", 0.4126, 0.4544, 0.1946], ["H", "1a", 0.925, 0.6468, 0.7259], ["H", "1a", 0.9633, 0.2597, 0.2273], ["H", "1a", 0.8685, 0.2076, 0.7617], ["H", "1a", 0.8976, 0.7481, 0.2353], ["H", "1a", 0.9232, 0.9395, 0.7349], ["H", "1a", 0.9198, 1.0316, 0.233], ["B", "1a", 0.3119, 0.3432, 0.9563], ["B", "1a", 0.353, 0.1617, 0.4163], ["B", "1a", 0.4028, 0.4138, 0.7477], ["B", "1a", 0.4158, 0.9181, 0.2393], ["B", "1a", 0.4949, 0.6029, 0.9089], ["B", "1a", 0.493, 0.4109, 0.5218], ["B", "1a", 0.5301, 0.9153, 0.0144], ["B", "1a", 0.5754, 0.7247, 0.4329], ["B", "1a", 0.8715, 0.5236, 0.9949], ["B", "1a", 0.9055, 0.3313, 0.4746], ["O", "1a", 0.0163, 0.7919, 0.2487], ["O", "1a", 0.0963, 0.3571, 0.0148], ["O", "1a", 0.1381, 0.1691, 0.4789], ["O", "1a", 0.3097, 0.3139, 0.8276], ["O", "1a", 0.3185, 0.5623, 0.9772], ["O", "1a", 0.3363, 0.1367, 0.2852], ["O", "1a", 0.3727, 0.372, 0.4266], ["O", "1a", 0.3987, 0.3584, 0.6333], ["O", "1a", 0.4004, 0.881, 0.1228], ["O", "1a", 0.4413, 0.8475, 0.9156], ["O", "1a", 0.441, 0.6571, 0.5192], ["O", "1a", 0.497, 0.5499, 0.7811], ["O", "1a", 0.5033, 0.7252, 0.3109], ["O", "1a", 0.5109, 0.1457, 0.0079], ["O", "1a", 0.5511, 0.9525, 0.4603], ["O", "1a", 0.7306, 0.4449, 0.9512], ["O", "1a", 0.7499, 0.2541, 0.5118], ["O", "1a", 0.7867, 0.7529, 0.0234], ["O", "1a", 0.8305, 0.5535, 0.4344], ["O", "1a", 0.8507, 0.2111, 0.2076], ["O", "1a", 0.8512, 0.7934, 0.6846], ["O", "1a", 0.9887, 0.0471, 0.7706]], "relaxed_in": "r²SCAN", "starting_structure": "a measured one from the Crystallography Open Database"}, "ground_state": {"method": "r²SCAN", "program": "our DFT code", "energy_above_hull_meV_per_atom": 0, "magnetic_order": "none"}, "notes_on_the_results": {"notes": ["Charges from +1 to −1 were calculated, in a supercell of 126 atoms whose images lie 11.2 Å apart. There, at one mean-value k-point, away from Γ, VASP relaxed nine defect structures with PBEsol, and then, with r²SCAN, the best at each charge that the defect held. A relaxation stops, often at its first step in the second functional, once it is predicted to gain under 4 meV more in the first or 8 meV in the second, and that gain is counted. One that runs out of steps may have up to 50 meV left. The size correction (after Kumagai and Oba) uses a static permittivity of 6.6 to 8.7 by axis. Of three sites it is on the one that is lowest at a charge of −1, by 0.13 and 0.18 eV in PBEsol. Its other charges were started only there, and on another site its levels may differ. Of the six sites that H has, only three were calculated.", "The band edges are HSE06's, by our DFT code, 7.0 eV apart. Aligned by the mean electrostatic potential, HSE06's valence-band top lies 0.86 eV below r²SCAN's, and its conduction-band bottom 0.36 eV above r²SCAN's, whose gap is 5.73 eV with the supercell's settings. Unless it is said below, a deep level stays put while those edges move, so its depth changes by that edge's shift.", "The defect's levels aren't settled, since at a charge of +1 a run didn't finish or didn't settle.", "The study goes on without counting those runs of the defect, so none of the numbers below is settled. As the Fermi level rises through the gap, the defect's charge goes from +1 to 0, then −1. (+1/0) lies 1.43 eV above the valence-band top and 5.52 eV below the conduction-band bottom. (0/−1) lies 2.21 eV above the valence-band top and 4.74 eV below the conduction-band bottom. A missing state could only deepen the acceptor level.", "At a charge of −1, its nearest O (at first 1.07 Å away) moves about 0.4 Å outwards. At a charge of 0, with one unpaired electron and 97% of the atoms' spin on two O, its nearest O (at first 1.07 Å away) moves about 0.15 Å inwards. At a charge of +1, its nearest O (at first 1.07 Å away) moves about 0.55 Å inwards, and two O have formed a bond of 1.47 Å.", "Formation energy, not settled: 0.38 eV with the Fermi level in mid-gap (0.22 eV at the valence-band top and −3.10 eV at the conduction-band bottom), under the conditions of growth that favour the defect most, with a chemical potential, counted from the element at 0 K, of −1.08 eV for H, in equilibrium with O₂ gas at 1000 K and 1 bar and solid Sr₂B₅O₉(OH) from the Materials Project. Under the conditions that favour it least, it costs 0.37 eV more. Where the energy is below zero, the defect would form until it had moved the Fermi level.", "At a charge of 0 the defect can capture an electron from the conduction-band bottom, which frees 4.74 eV. Its luminescence isn't settled, since its levels aren't, so these numbers are only for information. The atoms then move, by 5.8 amu^½ Å in mass-weighted distance, and give 2.09 eV to phonons, so the emission peaks at 2.65 eV. Of that relaxation, 0.45 eV is the correction for the cell's size, mostly for the ions' polarisation beyond it. The motion and its forces are only those within the cell. By the forces that set off that motion, the phonons' mean energy is 64 meV, and so the Huang–Rhys factor is 33. That makes the band 0.86 eV wide at half its height in the cold, and 0.94 eV at 300 K. The two states' parabolas cross 0.84 eV up, which is the classical barrier to capture without light. Any error in HSE06's gap passes into these energies.", "At a charge of +1 at least one starting structure didn't settle, or rearranged the whole cell, and is left out.", "Another form of this crystal is 4 meV per atom lower, so this one may be unstable to a distortion that this supercell can't hold."], "on_the_method": {"known_error": "This sort of defect wasn't checked systematically, but donors' levels deeper than 0.1 eV were 0.4 eV from measured ones on average, and anion vacancies' 0.6 eV; formation energies were 0.5 eV off for Schottky and Frenkel pairs, nearly all in halides, and a like calculation of neutral oxygen vacancies was 0.8 eV off."}}, "run_times": {"this_property": ["Our DFT code, r²SCAN single point (42 atoms, 24 k-points): 6 s on 16 vCPUs (AMD EPYC).", "Our DFT code, HSE06 single point with band energies (42 atoms, 18 k-points, bands at 2 k-points): 2.1 min on 16 vCPUs (AMD EPYC).", "Our DFT code, r²SCAN single point with band energies (42 atoms, 60 k-points, bands at 4 k-points): 10 s on 16 vCPUs (AMD EPYC).", "Our DFT code, r²SCAN DFPT Γ-point phonons, permittivity and Born charges with their ground state (42 atoms, 24 k-points, further k-points of its own for the field's response): 2.0 min on 16 vCPUs (AMD EPYC).", "pydefect, finite-size charge corrections, 9 runs: 1 to 2 s each on 4 vCPUs (AMD EPYC), summing to 17 s.", "Its runs, timed or not, include those on the perfect crystal, and any on an element, but not those behind its hull of competing phases."]}}